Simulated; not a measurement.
{"material": "amorphous Si₆₅Zn₃₅ oxide", "family": "silicate glasses and oxynitrides", "design": {"base": "Si", "second": "Zn", "second_percent": 35, "third": null, "third_percent": 0, "fourth": null, "fourth_percent": 0, "nitrogen": 0}, "nominal_atomic_percent": {"O": 62.26, "Si": 24.53, "Zn": 13.21}, "method": "One cell of this glass, which learned potentials quenched from the melt and DFT then relaxed. One cell's values scatter about the glass's. Springs kept the hot anions from pairing. So fast a quench leaves more disorder than a real glass has, and the composition may really crystallise or unmix. VASP then calculated the cells in r²SCAN+rVV10 at one k-point, without spin. A cell counts as relaxed if no force is over 0.15 eV/Å. A learned potential proposes how the ions follow a strain or a field, and directions in which it slides are pinned. That can leave one cell's modulus a fifth too high. The moduli are Voigt's averages, an upper bound. Neighbours are counted within 1.32 times the cation's usual distance to its three nearest anions, and their means are over the cations. The mean bond length averages each kind of bond's median. The formation energy is from the elements' crystals and molecules, whose runs had their own cutoff and k-meshes, with no correction. The electrons' responses are plain r²SCAN's. The spectrum is of independent electrons on a finer mesh, with the empty bands raised by HSE06's shift. Tauc's line is fitted where α is 30,000 to 200,000 per cm, and no gap is given where it ends well below the cells' lowest transitions. The index is at 633 nm, from ε∞ in a finite field, with that spectrum's dispersion.", "check_against_measurements": {"summary": "Against measurements on dense films and bulk glasses of oxides and oxynitrides, this method's mean error, and its root-mean-square error in a change, were: density 1% low and 5% (45 cases); Young's modulus 18% low and 21% (29 cases); index 1% high and 3% (34 cases); dielectric constant κ 3% low and 37% (76 cases); Tauc gap 13% low and 23% (31 cases, and 1 with no value). Over amorphous materials of all sorts, they were 1% high and 2% for 50 bond lengths, and 1% high and 13% for 53 coordination numbers. No formation energy or thermal conductivity was compared.", "properties": {"density": {"bar": "met", "least_change_taken_as_resolved": "12%"}, "Young's modulus": {"bar": "missed, with an error in a change of 21% (23% among films), against a bar of 11% and 64% for predicting no change", "least_change_taken_as_resolved": "26%"}, "refractive index": {"bar": "missed, with an error in a change of 4.1% among films, against a bar of 3.5% and 19% for predicting no change", "least_change_taken_as_resolved": "7%"}, "dielectric constant κ": {"bar": "missed, with an error in a change of 37% (45% among films), against a bar of 15% and 90% for predicting no change", "least_change_taken_as_resolved": "57%"}, "Tauc gap": {"bar": "missed, with an error in a change of 23%, against a bar of 9% and 39% for predicting no change", "least_change_taken_as_resolved": "26%"}, "mean bond length": {"bar": "missed, with an error in a change of 2.7% among films, against a bar of 2% and 22% for predicting no change", "least_change_taken_as_resolved": "4%"}, "mean coordination number": {"bar": "missed, with an error in a change of 13% (15% among films), against a bar of 10% and 69% for predicting no change", "least_change_taken_as_resolved": "17%"}}}, "atoms_in_the_cell": {"O": 63, "Si": 25, "Zn": 13}, "density_g_per_cm3": 2.913, "youngs_modulus_gpa": 61.973, "mean_coordination": 4.0, "mean_bond_length_angstrom": 1.743, "formation_energy_ev_per_atom": -2.597, "static_dielectric_constant": 5.416, "refractive_index": 1.558, "tauc_gap_ev": 4.23, "bulk_modulus_gpa": 42.279, "shear_modulus_gpa": 24.677, "electronic_dielectric_constant": 2.391, "hse06_gap_between_levels_at_gamma_ev": 4.638, "failures": [], "structure_from_the_learned_potential": {"cubic_cell_side_angstrom": 11.362, "positions_angstrom": {"O": [[0.475, 8.381, 7.085], [10.842, 10.541, 8.475], [0.665, 1.69, 0.39], [10.374, 2.973, 1.949], [7.545, 2.911, 8.846], [6.582, 6.297, 2.454], [6.046, 8.93, 2.412], [4.008, 2.094, 0.778], [9.738, 1.599, 9.183], [4.882, 5.818, 6.345], [10.726, 3.708, 6.511], [2.727, 0.523, 4.572], [3.146, 1.666, 7.401], [3.363, 4.498, 11.252], [4.474, 10.104, 5.24], [0.551, 5.651, 9.081], [7.56, 5.404, 6.408], [9.552, 4.378, 9.216], [0.55, 1.476, 7.77], [3.674, 9.827, 10.722], [0.142, 7.46, 4.657], [8.659, 2.734, 11.277], [5.139, 0.335, 3.188], [0.838, 9.937, 4.119], [4.963, 1.385, 5.511], [2.276, 0.34, 9.486], [1.135, 10.414, 0.092], [3.894, 7.365, 9.638], [7.326, 5.892, 11.249], [5.229, 3.122, 10.072], [3.306, 5.681, 2.245], [5.803, 8.482, 11.241], [11.176, 4.037, 11.041], [5.701, 4.165, 1.097], [9.467, 8.589, 5.869], [6.487, 10.954, 0.933], [8.152, 4.374, 1.92], [9.709, 0.663, 6.606], [8.131, 8.567, 9.208], [6.135, 5.17, 8.624], [6.95, 7.929, 4.567], [1.764, 10.671, 7.166], [8.627, 10.714, 3.769], [1.441, 4.002, 1.659], [6.558, 7.532, 7.329], [10.493, 11.231, 1.615], [10.328, 6.276, 6.689], [8.212, 8.87, 0.89], [7.278, 9.934, 6.959], [1.558, 9.129, 9.292], [2.114, 7.848, 3.04], [8.218, 1.75, 2.452], [1.681, 0.247, 2.281], [3.526, 3.646, 5.753], [11.031, 8.403, 2.232], [5.41, 2.989, 7.454], [5.524, 9.358, 8.853], [1.601, 6.352, 0.267], [4.572, 7.341, 3.818], [0.12, 1.091, 4.256], [2.439, 5.471, 7.385], [10.14, 6.542, 10.865], [2.681, 5.922, 4.821]], "Si": [[6.061, 3.555, 8.801], [4.678, 8.665, 10.075], [6.224, 5.937, 7.215], [2.006, 0.725, 7.94], [1.365, 0.098, 3.854], [6.921, 5.238, 1.256], [0.604, 0.219, 1.071], [3.159, 6.69, 3.485], [4.26, 2.419, 6.503], [3.385, 5.232, 6.109], [0.769, 9.653, 7.973], [6.965, 8.922, 8.217], [10.45, 0.705, 8.045], [10.722, 5.248, 10.076], [6.651, 9.337, 0.958], [4.338, 0.182, 4.597], [8.907, 2.897, 9.699], [2.403, 5.168, 1.012], [10.784, 7.683, 6.088], [0.278, 3.161, 0.935], [8.771, 2.957, 1.536], [2.205, 10.277, 10.265], [0.698, 8.442, 3.509], [6.062, 7.563, 3.265], [4.59, 3.438, 0.166]], "Zn": [[8.266, 7.42, 10.706], [8.166, 7.179, 5.817], [8.807, 10.451, 5.756], [9.192, 4.649, 7.041], [0.583, 5.018, 7.195], [7.06, 0.179, 2.87], [6.015, 9.27, 5.626], [11.014, 2.073, 5.777], [2.338, 6.39, 9.385], [9.83, 0.877, 3.183], [9.43, 9.637, 2.162], [4.878, 0.595, 1.263], [0.031, 7.28, 0.754]]}}, "structure_relaxed_by_dft": {"cubic_cell_side_angstrom": 11.343, "positions_angstrom": {"O": [[0.501, 8.358, 7.057], [10.836, 10.51, 8.451], [0.676, 1.693, 0.39], [10.353, 2.965, 1.944], [7.529, 2.911, 8.819], [6.546, 6.287, 2.424], [6.086, 8.933, 2.428], [3.981, 2.075, 0.776], [9.722, 1.589, 9.178], [4.875, 5.811, 6.324], [10.712, 3.693, 6.531], [2.716, 0.515, 4.57], [3.144, 1.677, 7.381], [3.356, 4.488, 11.227], [4.466, 10.077, 5.238], [0.552, 5.644, 9.066], [7.548, 5.403, 6.437], [9.531, 4.37, 9.205], [0.555, 1.473, 7.77], [3.666, 9.79, 10.744], [0.119, 7.436, 4.632], [8.624, 2.726, 11.262], [5.112, 0.319, 3.164], [0.808, 9.922, 4.129], [4.956, 1.381, 5.486], [2.304, 0.328, 9.471], [1.114, 10.395, 0.077], [3.899, 7.337, 9.632], [7.312, 5.872, 11.211], [5.215, 3.092, 10.05], [3.311, 5.691, 2.236], [5.797, 8.446, 11.246], [11.151, 4.037, 11.027], [5.691, 4.134, 1.089], [9.458, 8.593, 5.868], [6.48, 10.939, 0.918], [8.139, 4.378, 1.918], [9.697, 0.669, 6.593], [8.125, 8.551, 9.185], [6.095, 5.169, 8.627], [6.954, 7.879, 4.571], [1.779, 10.656, 7.148], [8.606, 10.688, 3.761], [1.436, 4.016, 1.662], [6.509, 7.54, 7.326], [10.461, 11.225, 1.606], [10.295, 6.274, 6.686], [8.216, 8.856, 0.871], [7.255, 9.928, 6.946], [1.577, 9.103, 9.269], [2.111, 7.855, 3.03], [8.182, 1.749, 2.453], [1.672, 0.222, 2.275], [3.516, 3.643, 5.718], [11.012, 8.404, 2.213], [5.403, 3.0, 7.423], [5.514, 9.36, 8.868], [1.613, 6.359, 0.252], [4.568, 7.363, 3.805], [0.118, 1.098, 4.245], [2.444, 5.453, 7.379], [10.122, 6.545, 10.841], [2.678, 5.936, 4.813]], "Si": [[6.043, 3.549, 8.782], [4.676, 8.639, 10.081], [6.2, 5.939, 7.218], [2.015, 0.73, 7.93], [1.355, 0.094, 3.852], [6.901, 5.222, 1.242], [0.594, 0.219, 1.063], [3.159, 6.701, 3.476], [4.256, 2.42, 6.474], [3.381, 5.226, 6.09], [0.789, 9.629, 7.949], [6.947, 8.924, 8.208], [10.436, 0.699, 8.036], [10.699, 5.244, 10.059], [6.658, 9.324, 0.956], [4.327, 0.171, 4.583], [8.884, 2.887, 9.684], [2.405, 5.173, 1.006], [10.77, 7.673, 6.074], [0.28, 3.163, 0.938], [8.748, 2.951, 1.539], [2.209, 10.249, 10.255], [0.685, 8.43, 3.499], [6.066, 7.551, 3.26], [4.573, 3.415, 0.16]], "Zn": [[8.251, 7.409, 10.689], [8.183, 7.151, 5.813], [8.788, 10.445, 5.757], [9.174, 4.631, 7.048], [0.584, 5.003, 7.191], [7.035, 0.176, 2.876], [5.991, 9.204, 5.63], [11.006, 2.076, 5.767], [2.342, 6.365, 9.368], [9.802, 0.876, 3.187], [9.418, 9.622, 2.158], [4.857, 0.566, 1.233], [0.048, 7.3, 0.725]]}}, "run_times": ["melt and quench on the learned potential PET-MAD-S 1.6 (with VASP's single points, to correct its pressure), 6 runs (98 to 101 atoms): 3,765 to 8,318 s each on 4 vCPUs (AMD EPYC, Intel Xeon).", "r²SCAN+rVV10 relaxation in VASP, 6 runs (98 to 101 atoms): 689 to 4,106 s each on 16 vCPUs (AMD EPYC, Intel Xeon).", "r²SCAN response to a field in VASP, 4 runs (98 to 101 atoms): 1,002 to 2,077 s each on 16 vCPUs (AMD EPYC, Intel Xeon).", "r²SCAN+rVV10 force constants in VASP, 4 runs (98 to 101 atoms): 1,300 to 1,923 s each on 16 vCPUs (AMD EPYC).", "r²SCAN+rVV10 elastic constants in VASP, 6 runs (98 to 101 atoms): 1,594 to 3,095 s each on 16 vCPUs (AMD EPYC, Intel Xeon).", "HSE06 levels in VASP, 4 runs (98 to 101 atoms): 125 to 231 s each on 16 vCPUs (AMD EPYC, Intel Xeon).", "r²SCAN optical spectrum in VASP, 4 runs (98 to 101 atoms): 393 to 773 s each on 16 vCPUs (AMD EPYC, Intel Xeon).", "r²SCAN response to a field in VASP (again, by damped steps, as the Born charges had missed their sum rule), 2 runs (98 atoms): 1,152 to 1,429 s each on 16 vCPUs (Intel Xeon)."]}